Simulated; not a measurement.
{"what": "the Ga 2p, Al 2p and N 1s XPS lines at a defect", "defect": "a vacancy of N", "place": "6.1 Å into the Al₀.₂₅Ga₀.₇₅N from interface 2, the N face, (000-1), of Al₀.₂₅Ga₀.₇₅N under Al₂O₃", "stack": "Al₂O₃ on Al₀.₂₅Ga₀.₇₅N(0001)", "series": ["XPS lines: the N vacancy in a stack of Al₂O₃ on Al₀.₂₅Ga₀.₇₅N(0001), by its depth at interface 1, the Ga face, (0001), of Al₀.₂₅Ga₀.₇₅N under Al₂O₃"], "model": "The clean cell has 285 atoms and is 11.5 × 11.5 Å in the plane. It repeats 13 Å of Al₀.₂₅Ga₀.₇₅N and 11 Å of amorphous Al₂O₃, with no vacuum. The cell is a periodic stack of 13 Å of Al₀.₂₅Ga₀.₇₅N(0001), at GaN's r²SCAN lattice in the plane, and 11 Å of amorphous Al₂O₃, of about 3.2 g/cm³. The alloy's Al atoms lie at random, while its band edges are those of an ordered crystal. The channel's two faces have 12 N–Al, 10 Ga–O, 4 Al–O, 3 N–H and 1 Ga–H bonds. The film has just enough oxygen to close every shell. The learned potentials NEP89 and PET-MAD melted the film and cooled it over about 110 ps, with restraints that kept the faces' chosen bonds, the layers and a small dipole, and hindered its crystallising. It was chosen from several such quenches for a clean gap and a weak field in the channel, in r²SCAN, as Al₂O₃ on GaN(0001), whose elements were then changed. r²SCAN made and undid 24 defects in it, to let it settle, and relaxed its atoms and its period. A real interface has many local structures, and this is only one model. The disorder of so small a cell leaves a built-in field of about 0.6 V/nm in the film, in HSE06, which shifts its levels with depth. The Al₂O₃ has partly ordered, following the crystal, with its O in five planes, so it is no true glass, though its band edges are taken as the glass's.", "method": "XPS binding energies by ΔSCF in VASP 6.6.1, with plane waves to 420 eV and PAW potentials, in the screened hybrid HSE06, the meta-GGA r²SCAN and the GGA PBEsol, each self-consistent. A binding energy is the total energy with one core electron taken from one atom, less the ground state's, with the atoms held. The valence electrons relax about the hole. The hole is spherical and has no spin, and the other core electrons are frozen, so there are no multiplets, spin–orbit splittings, satellites or widths. The structures were relaxed beforehand in our DFT code's HSE06. The runs have the one k-point (¼, ¼, ¼). The electron leaves the cell, and the hole's periodic images are removed by this study's own solution of Komsa and Pasquarello's model, with the layers' calculated optical permittivities. That leaves a lone hole at its nearest interface, with the thick layer on each side going on for ever, and with any layer of under 8.5 Å between them as it is. No layer has free carriers. The defect has the lowest form that a search found near its site, from starts that were built by rule or proposed by learned potentials. It's named as it was built, and its bonds show what it became. Only a few of the added and near atoms have a hole. Most near ones were picked for a bond to an added atom or for the largest change of their potential in our DFT code, so they aren't typical. Each charge has the spin that a search for lower electronic states found in our DFT code, and keeps it with the hole. Of the charges that stayed at the defect, those given are up to three that HSE06 has lowest as the Fermi level crosses the gap of Al₀.₂₅Ga₀.₇₅N, with the one at its top, and the neutral one of a bare O vacancy. None under −4 was tried, and those over +4 only for some impurities and added protons. The defect's own images are removed by that model too, with static permittivities, and its cell is lined up with the clean stack at the far atoms. The PAW files are Al_GW, Ga_d, H, N and O. VASP's warning from BRMIX comes once, as a charged cell's run starts from neutral atoms' densities, and is harmless there. Where mixing didn't settle, a run went on by direct minimisation, and any error from FEXCP is that first try's.", "known_errors": "Against measurements, this study's HSE06 values (r²SCAN's at metals) were off on average by 0.32 eV (28.4%) in 55 shifts of atoms at interfaces or defects (with the right sign in 50 of the 51 of 0.3 eV or more), 0.33 eV (12.1%) in 16 shifts between layers (with the right sign in 16 of the 16 of 0.3 eV or more) and 0.42 eV (42% of a typical shift of 1 eV) in 38 lines counted from another element's or from a metal's Fermi level. Our marks are 25% with nine right signs in ten for each of the first two groups, and 0.5 eV for the third. By those, the first misses. Without GeO₂'s values, whose miss led us to change Ge's PAW file, the first group was 0.29 eV (26.6%) off, and the first misses. 49 more measured values have no calculated one. A measured peak's assignment to a bonding is itself often inferred, and some were measured on another shell, as Ga's and Ge's 3d. Of the shifts in the first two groups, Ga's 6 were 0.39 eV (55%) off, too small. As a test of the frozen core, HSE06's shifts between gas molecules were set against all-electron ΔSCF in PySCF: Ga 2p was, on average over 2 shifts, 0.08 eV (5%) too large; Al 2p was, on average over 2 shifts, 0.15 eV (12%) off; N 1s was, on average over 5 shifts, 0.07 eV (2%) off. In r²SCAN, a cell of twice the area moved six shifts in three clean stacks by up to 0.04 eV (4% of a shift of 1 eV), and a 4 × 4 mesh of k-points by up to 0.01. A shift between two layers includes this model's interface dipole. Its error can only be judged from the band offsets, which have the functional's own error too. In our DFT code's HSE06 its barrier for holes from Al₀.₂₅Ga₀.₇₅N into amorphous Al₂O₃, at its (0001) face, is 0.77 eV (77%) under the median of 2 laboratories' measurements. Over this study's defects the size checks average 0.02, 0.03 and 0.07 eV at charges 0, ±1 and ±2 (about 9, 3 and 6% of the initial-state changes), though far-reaching forms have none. At ±3 and ±4, where few have one, the correction for the defect's images averages 0.4 eV (25%). No higher charge has one, so those are the least sure. ", "notes": ["In HSE06, r²SCAN and PBEsol the hole on Al83 in charge 0 moves the unpaired electrons among the defect's atoms, which is counted in its screening, though sudden photoemission need not do that.", "An unpaired electron splits the lines of the atoms that it lies on, and the values are of the mean.", "No value is given where the far atoms' levels don't move as a lone hole would move them, so that its images can't be removed. That is so in PBEsol for Ga76 in charge +3."], "conventions": "A shift is positive where the binding energy is higher, and counts from a layer's mean line in the clean stack: Ga 2p, Al 2p and N 1s from that of the Al₀.₂₅Ga₀.₇₅N. A mean line is that of the layer's regular inner atoms, with their mean initial state and the mean screening of up to three of them. A shift's initial-state part is that of the core's Kohn–Sham level in the ground state, and its final-state part is the rest, which comes from how the hole is screened. Each binding energy is calculated as a difference from the same line in a gas, and put on an absolute scale by the measured Al 2p at 79.33 eV in Al(C₅H₇O₂)₃ (as given in Schaaf, Lawrence Berkeley Laboratory preprint LBL-4176, 1975, on an old scale that is probably about 0.2 eV low) and N 1s at 405.56 eV in NH₃ (as given in Huang, J. Chem. Theory Comput., 20, 7990, 2024). A shift uses no measured value. The valence edge of Al₀.₂₅Ga₀.₇₅N is its bulk's, at the layer's middle in the clean stack, in each functional's own bands, and a crystal's includes spin–orbit coupling. Its distance from this cell's last filled level is our DFT code's, with r²SCAN's for PBEsol. A measurement from the Fermi level is higher by that level's height over the edge. An IAO charge is an atom's charge in our DFT code's intrinsic atomic orbitals, in HSE06, without the hole. Atoms keep their numbers in the clean stack. A depth counts from the plane that divides two layers, which an interface's own atoms can lie on either side of. Interface 1 is the Ga face, (0001), of Al₀.₂₅Ga₀.₇₅N under Al₂O₃. Interface 2 is the N face, (000-1), of Al₀.₂₅Ga₀.₇₅N under Al₂O₃. Added atoms follow the last. A change is an atom's binding energy with the defect, less its own in the clean stack. Places in Å count from the defect's centre, with z across the layers. A size check is what a cell of twice the area, relaxed again, would add to a line's initial-state part, going by the potential at that atom in our DFT code's HSE06. The values don't include it.", "mean_lines_of_the_clean_stack": [{"line": "Al 2p", "layer": "Al₀.₂₅Ga₀.₇₅N", "inner_atoms": 11, "of_which_a_hole_counts_in_the_mean": 1, "shift_eV": "the zero", "Al 2p binding energy from the valence edge of Al₀.₂₅Ga₀.₇₅N, eV": {"HSE06": 71.44, "r²SCAN": 71.99, "PBEsol": 72.3}, "standard_deviation_of_their_initial_state_shifts_in_PBEsol_eV": 0.08, "slope_of_the_layer's_initial_state_shifts_along_z_in_PBEsol_eV_per_nm": -0.04, "part of the line that is screening by the other layers, in the continuum model, eV": 0.04}, {"line": "Ga 2p", "layer": "Al₀.₂₅Ga₀.₇₅N", "inner_atoms": 34, "of_which_a_hole_counts_in_the_mean": 1, "shift_eV": "the zero", "Ga 2p binding energy from the valence edge of Al₀.₂₅Ga₀.₇₅N, less that of gaseous GaCl₃ from the vacuum, eV": {"HSE06": -11.24, "r²SCAN": -10.66, "PBEsol": -10.32}, "standard_deviation_of_their_initial_state_shifts_in_PBEsol_eV": 0.05, "slope_of_the_layer's_initial_state_shifts_along_z_in_PBEsol_eV_per_nm": -0.04, "part of the line that is screening by the other layers, in the continuum model, eV": 0.03}, {"line": "N 1s", "layer": "Al₀.₂₅Ga₀.₇₅N", "inner_atoms": 45, "of_which_a_hole_counts_in_the_mean": 1, "shift_eV": "the zero", "N 1s binding energy from the valence edge of Al₀.₂₅Ga₀.₇₅N, eV": {"HSE06": 395.01, "r²SCAN": 395.47, "PBEsol": 395.94}, "standard_deviation_of_their_initial_state_shifts_in_PBEsol_eV": 0.15, "slope_of_the_layer's_initial_state_shifts_along_z_in_PBEsol_eV_per_nm": -0.04, "part of the line that is screening by the other layers, in the continuum model, eV": 0.03}, {"line": "Al 2p", "layer": "amorphous Al₂O₃", "inner_atoms": 27, "of_which_a_hole_counts_in_the_mean": 3, "shift_eV": {"HSE06": 1.28, "r²SCAN": 1.3, "PBEsol": 1.19}, "Al 2p binding energy from the valence edge of Al₀.₂₅Ga₀.₇₅N, eV": {"HSE06": 72.72, "r²SCAN": 73.29, "PBEsol": 73.49}, "standard_deviation_of_their_initial_state_shifts_in_PBEsol_eV": 0.39, "slope_of_the_layer's_initial_state_shifts_along_z_in_PBEsol_eV_per_nm": 0.51, "part of the line that is screening by the other layers, in the continuum model, eV": -0.08}], "the_same_atoms_in_the_clean_stack": [{"atom": "Ga76", "place": "6.0 Å into the Al₀.₂₅Ga₀.₇₅N from interface 1", "bonds_angstrom": {"N65": 1.952, "N61": 1.957, "N75": 1.958, "N91": 1.959}, "iao_charge": 0.85, "Ga 2p shift, eV": {"HSE06": 0.05, "r²SCAN": 0.05, "PBEsol": 0.05}, "parts_of_PBEsol's_shift_eV": {"initial_state": 0.04, "final_state": 0.01}}, {"atom": "Al83", "place": "6.0 Å into the Al₀.₂₅Ga₀.₇₅N from interface 1", "bonds_angstrom": {"N65": 1.89, "N69": 1.897, "N98": 1.902, "N62": 1.904}, "iao_charge": 1.08, "Al 2p shift, eV": {"HSE06": -0.04, "r²SCAN": -0.03, "PBEsol": -0.03}, "parts_of_PBEsol's_shift_eV": {"initial_state": -0.04, "final_state": 0.01}}, {"atom": "N61", "place": "6.1 Å into the Al₀.₂₅Ga₀.₇₅N from interface 2", "bonds_angstrom": {"Al88": 1.893, "Ga77": 1.95, "Ga76": 1.957, "Ga46": 1.959}, "iao_charge": -0.91, "N 1s shift, eV": {"HSE06": 0.01, "r²SCAN": 0.02, "PBEsol": 0.02}, "parts_of_PBEsol's_shift_eV": {"initial_state": 0.01, "final_state": 0.01}}], "with_the_defect": [{"charge": "+3", "net_spin_moment_mu_B": 0, "Fermi levels at which our DFT code's HSE06 has it lowest of the charges that stayed at the defect, in eV over the valence edge of Al₀.₂₅Ga₀.₇₅N where that layer comes nearest, in a gap of 3.71 eV": [0.0, 0.57], "place": "6.1 Å into the Al₀.₂₅Ga₀.₇₅N from interface 2", "atoms_with_a_hole": [{"atom": "Ga76", "which": "2.4 Å from the defect's centre", "place": "5.9 Å into the Al₀.₂₅Ga₀.₇₅N from interface 1", "bonds_angstrom": {"N75": 1.869, "N61": 1.872, "N91": 1.873}, "bond_angles_degrees": [117, 119, 120], "iao_charge": 0.89, "Ga 2p shift, eV": {"HSE06": 2.07, "r²SCAN": 1.94}, "change_eV": {"HSE06": 2.02, "r²SCAN": 1.89}, "size_check_eV": 0.02}, {"atom": "Al83", "which": "2.4 Å from the defect's centre", "place": "5.9 Å into the Al₀.₂₅Ga₀.₇₅N from interface 1", "bonds_angstrom": {"N69": 1.814, "N98": 1.817, "N62": 1.819}, "bond_angles_degrees": [118, 120, 120], "iao_charge": 1.11, "Al 2p shift, eV": {"HSE06": 1.9, "r²SCAN": 1.77, "PBEsol": 1.68}, "parts_of_PBEsol's_shift_eV": {"initial_state": 1.76, "final_state": -0.08}, "change_eV": {"HSE06": 1.94, "r²SCAN": 1.81, "PBEsol": 1.71}, "parts_of_PBEsol's_change_eV": {"initial_state": 1.8, "final_state": -0.09}, "size_check_eV": 0.02}, {"atom": "N61", "which": "3.2 Å from the defect's centre", "place": "6.1 Å into the Al₀.₂₅Ga₀.₇₅N from interface 2", "bonds_angstrom": {"Ga76": 1.872, "Al88": 1.936, "Ga77": 1.964, "Ga46": 1.982}, "iao_charge": -0.89, "N 1s shift, eV": {"HSE06": 1.39, "r²SCAN": 1.34, "PBEsol": 1.25}, "parts_of_PBEsol's_shift_eV": {"initial_state": 1.38, "final_state": -0.13}, "change_eV": {"HSE06": 1.38, "r²SCAN": 1.33, "PBEsol": 1.24}, "parts_of_PBEsol's_change_eV": {"initial_state": 1.37, "final_state": -0.13}, "size_check_eV": 0.03}], "near_atoms_angstrom": {"Al83": [2.15, 0.63, 0.71], "Ga79": [-0.58, -2.21, 0.71], "Ga76": [-1.66, 1.55, 0.75], "Ga50": [-0.02, -0.02, -2.44], "N98": [1.74, 0.48, 2.48], "N62": [2.14, 2.25, -0.1], "N69": [3.03, -0.76, -0.07], "N94": [-0.48, -1.82, 2.53], "N91": [-1.33, 1.3, 2.57], "N34": [-0.44, -1.84, -2.56], "Ga110": [-0.02, -0.04, 3.2], "N31": [-1.37, 1.26, -2.6], "N38": [1.75, 0.54, -2.63], "N64": [0.86, -3.11, -0.09], "N75": [-3.15, 0.71, -0.02], "N61": [-0.95, 3.09, -0.05], "N74": [-2.28, -2.29, -0.04]}, "PBEsol's initial-state changes of the near atoms' lines, with no hole, eV": {"Al83 2p": 1.8, "Ga79 2p": 1.96, "Ga76 2p": 1.99, "Ga50 2p": 1.91, "N98 1s": 1.35, "N62 1s": 1.28, "N69 1s": 1.21, "N94 1s": 1.4, "N91 1s": 1.44, "N34 1s": 1.34, "Ga110 2p": 1.2, "N31 1s": 1.31, "N38 1s": 1.28, "N64 1s": 1.34, "N75 1s": 1.36, "N61 1s": 1.37, "N74 1s": 1.34}}, {"charge": "+1", "net_spin_moment_mu_B": 0, "Fermi levels at which our DFT code's HSE06 has it lowest of the charges that stayed at the defect, in eV over the valence edge of Al₀.₂₅Ga₀.₇₅N where that layer comes nearest, in a gap of 3.71 eV": [0.58, 3.32], "place": "6.1 Å into the Al₀.₂₅Ga₀.₇₅N from interface 2", "atoms_with_a_hole": [{"atom": "Ga76", "which": "2.0 Å from the defect's centre", "place": "6.0 Å into the Al₀.₂₅Ga₀.₇₅N from interface 1", "bonds_angstrom": {"N75": 1.936, "N61": 1.94, "N91": 1.943}, "bond_angles_degrees": [108, 110, 111], "iao_charge": 0.68, "Ga 2p shift, eV": {"HSE06": 0.65, "r²SCAN": 0.58, "PBEsol": 0.55}, "parts_of_PBEsol's_shift_eV": {"initial_state": 0.95, "final_state": -0.4}, "change_eV": {"HSE06": 0.6, "r²SCAN": 0.53, "PBEsol": 0.5}, "parts_of_PBEsol's_change_eV": {"initial_state": 0.91, "final_state": -0.41}, "size_check_eV": 0.01}, {"atom": "Al83", "which": "2.0 Å from the defect's centre", "place": "6.0 Å into the Al₀.₂₅Ga₀.₇₅N from interface 1", "bonds_angstrom": {"N69": 1.858, "N98": 1.864, "N62": 1.864}, "bond_angles_degrees": [111, 114, 114], "iao_charge": 0.97, "Al 2p shift, eV": {"HSE06": 0.83, "r²SCAN": 0.75, "PBEsol": 0.74}, "parts_of_PBEsol's_shift_eV": {"initial_state": 1.08, "final_state": -0.34}, "change_eV": {"HSE06": 0.87, "r²SCAN": 0.78, "PBEsol": 0.77}, "parts_of_PBEsol's_change_eV": {"initial_state": 1.11, "final_state": -0.34}, "size_check_eV": 0.0}, {"atom": "N61", "which": "3.2 Å from the defect's centre", "place": "6.1 Å into the Al₀.₂₅Ga₀.₇₅N from interface 2", "bonds_angstrom": {"Al88": 1.911, "Ga76": 1.94, "Ga77": 1.953, "Ga46": 1.965}, "iao_charge": -0.9, "N 1s shift, eV": {"HSE06": 0.44, "r²SCAN": 0.42, "PBEsol": 0.4}, "parts_of_PBEsol's_shift_eV": {"initial_state": 0.51, "final_state": -0.11}, "change_eV": {"HSE06": 0.43, "r²SCAN": 0.41, "PBEsol": 0.38}, "parts_of_PBEsol's_change_eV": {"initial_state": 0.5, "final_state": -0.12}, "size_check_eV": 0.01}], "near_atoms_angstrom": {"Ga50": [-0.03, -0.01, -1.92], "Ga76": [-1.38, 1.27, 0.61], "Ga79": [-0.5, -1.83, 0.58], "Al83": [1.84, 0.54, 0.6], "N98": [1.74, 0.48, 2.46], "N62": [2.13, 2.25, -0.09], "N69": [3.01, -0.74, -0.05], "N94": [-0.47, -1.8, 2.51], "N34": [-0.44, -1.81, -2.52], "N91": [-1.31, 1.28, 2.55], "N38": [1.7, 0.54, -2.58], "N31": [-1.36, 1.24, -2.57], "N64": [0.84, -3.07, -0.07], "N61": [-0.95, 3.05, -0.04], "Ga110": [-0.02, -0.03, 3.2], "N75": [-3.13, 0.7, -0.01], "N74": [-2.27, -2.29, -0.02]}, "PBEsol's initial-state changes of the near atoms' lines, with no hole, eV": {"Ga50 2p": 0.93, "Ga76 2p": 0.91, "Ga79 2p": 0.93, "Al83 2p": 1.11, "N98 1s": 0.57, "N62 1s": 0.5, "N69 1s": 0.49, "N94 1s": 0.54, "N34 1s": 0.49, "N91 1s": 0.55, "N38 1s": 0.51, "N31 1s": 0.47, "N64 1s": 0.5, "N61 1s": 0.5, "Ga110 2p": 0.4, "N75 1s": 0.47, "N74 1s": 0.46}}, {"charge": "0", "net_spin_moment_mu_B": 1, "hirshfeld_spins_in_dft's_HSE06": {"Ga50": 0.1, "Ga76": 0.24, "Ga79": 0.12}, "Fermi levels at which our DFT code's HSE06 has it lowest of the charges that stayed at the defect, in eV over the valence edge of Al₀.₂₅Ga₀.₇₅N where that layer comes nearest, in a gap of 3.71 eV": [3.33, 3.53], "place": "6.1 Å into the Al₀.₂₅Ga₀.₇₅N from interface 2", "atoms_with_a_hole": [{"atom": "Ga76", "which": "1.9 Å from the defect's centre", "place": "5.9 Å into the Al₀.₂₅Ga₀.₇₅N from interface 1", "bonds_angstrom": {"N61": 1.968, "N91": 1.974, "N75": 2.014}, "bond_angles_degrees": [106, 107, 110], "iao_charge": 0.54, "Ga 2p shift, eV": {"HSE06": -0.4, "r²SCAN": -0.42, "PBEsol": -0.39}, "parts_of_PBEsol's_shift_eV": {"initial_state": 0.1, "final_state": -0.49}, "change_eV": {"HSE06": -0.45, "r²SCAN": -0.47, "PBEsol": -0.44}, "parts_of_PBEsol's_change_eV": {"initial_state": 0.07, "final_state": -0.51}, "size_check_eV": -0.01}, {"atom": "Al83", "which": "1.9 Å from the defect's centre", "place": "6.0 Å into the Al₀.₂₅Ga₀.₇₅N from interface 1", "bonds_angstrom": {"N62": 1.884, "N98": 1.885, "N69": 1.91}, "bond_angles_degrees": [107, 109, 113], "iao_charge": 0.92, "Al 2p shift, eV": {"HSE06": 0.15, "r²SCAN": 0.11, "PBEsol": 0.15}, "parts_of_PBEsol's_shift_eV": {"initial_state": 0.66, "final_state": -0.51}, "change_eV": {"HSE06": 0.18, "r²SCAN": 0.14, "PBEsol": 0.18}, "parts_of_PBEsol's_change_eV": {"initial_state": 0.7, "final_state": -0.52}, "size_check_eV": 0.02}, {"atom": "N61", "which": "3.3 Å from the defect's centre", "place": "6.1 Å into the Al₀.₂₅Ga₀.₇₅N from interface 2", "bonds_angstrom": {"Al88": 1.873, "Ga77": 1.94, "Ga46": 1.947, "Ga76": 1.968}, "iao_charge": -0.91, "N 1s shift, eV": {"HSE06": -0.28, "r²SCAN": -0.27, "PBEsol": -0.26}, "parts_of_PBEsol's_shift_eV": {"initial_state": -0.12, "final_state": -0.14}, "change_eV": {"HSE06": -0.29, "r²SCAN": -0.29, "PBEsol": -0.27}, "parts_of_PBEsol's_change_eV": {"initial_state": -0.13, "final_state": -0.14}, "size_check_eV": 0.0}], "near_atoms_angstrom": {"Ga50": [-0.02, -0.13, -1.84], "Ga79": [-0.44, -1.77, 0.47], "Al83": [1.7, 0.56, 0.6], "Ga76": [-1.25, 1.31, 0.65], "N69": [2.97, -0.72, -0.03], "N94": [-0.47, -1.77, 2.46], "N98": [1.73, 0.49, 2.48], "N31": [-1.32, 1.19, -2.53], "N62": [2.14, 2.26, -0.09], "N38": [1.7, 0.52, -2.58], "N75": [-3.07, 0.73, 0.02], "Ga110": [-0.03, -0.01, 3.18], "N74": [-2.27, -2.28, -0.03], "N91": [-1.34, 1.33, 2.62], "N34": [-0.45, -1.89, -2.59], "N64": [0.86, -3.13, -0.09], "N61": [-0.96, 3.14, -0.04]}, "PBEsol's initial-state changes of the near atoms' lines, with no hole, eV": {"Ga50 2p": 0.38, "Ga79 2p": 0.31, "Al83 2p": 0.7, "Ga76 2p": 0.07, "N69 1s": 0.15, "N94 1s": 0.18, "N98 1s": 0.14, "N31 1s": 0.12, "N62 1s": 0.07, "N38 1s": 0.12, "N75 1s": 0.03, "Ga110 2p": 0.01, "N74 1s": 0.02, "N91 1s": -0.06, "N34 1s": -0.06, "N64 1s": -0.05, "N61 1s": -0.13}}, {"charge": "−1", "net_spin_moment_mu_B": 0, "Fermi levels at which our DFT code's HSE06 has it lowest of the charges that stayed at the defect, in eV over the valence edge of Al₀.₂₅Ga₀.₇₅N where that layer comes nearest, in a gap of 3.71 eV": [3.54, 3.71], "place": "6.1 Å into the Al₀.₂₅Ga₀.₇₅N from interface 2", "new_bonds_angstrom": {"Ga50–Al83": 2.68, "Ga76–Ga79": 2.68}, "atoms_with_a_hole": [{"atom": "Ga76", "which": "1.8 Å from the defect's centre", "place": "5.9 Å into the Al₀.₂₅Ga₀.₇₅N from interface 1", "bonds_angstrom": {"N75": 1.979, "N91": 1.99, "N61": 2.106, "Ga79": 2.681}, "iao_charge": 0.53, "Ga 2p shift, eV": {"HSE06": -0.87, "r²SCAN": -0.86, "PBEsol": -0.8}, "parts_of_PBEsol's_shift_eV": {"initial_state": -0.27, "final_state": -0.53}, "change_eV": {"HSE06": -0.91, "r²SCAN": -0.91, "PBEsol": -0.84}, "parts_of_PBEsol's_change_eV": {"initial_state": -0.3, "final_state": -0.54}, "size_check_eV": -0.05}, {"atom": "Al83", "which": "1.8 Å from the defect's centre", "place": "6.2 Å into the Al₀.₂₅Ga₀.₇₅N from interface 1", "bonds_angstrom": {"N69": 1.894, "N62": 1.905, "N98": 1.983, "Ga50": 2.677}, "iao_charge": 0.84, "Al 2p shift, eV": {"HSE06": -0.65, "r²SCAN": -0.65, "PBEsol": -0.55}, "parts_of_PBEsol's_shift_eV": {"initial_state": -0.01, "final_state": -0.54}, "change_eV": {"HSE06": -0.62, "r²SCAN": -0.62, "PBEsol": -0.52}, "parts_of_PBEsol's_change_eV": {"initial_state": 0.02, "final_state": -0.54}, "size_check_eV": -0.02}, {"atom": "N61", "which": "3.1 Å from the defect's centre", "place": "6.2 Å into the Al₀.₂₅Ga₀.₇₅N from interface 2", "bonds_angstrom": {"Al88": 1.914, "Ga77": 1.946, "Ga46": 1.963, "Ga76": 2.106}, "iao_charge": -0.89, "N 1s shift, eV": {"HSE06": -0.45, "r²SCAN": -0.45, "PBEsol": -0.42}, "parts_of_PBEsol's_shift_eV": {"initial_state": -0.23, "final_state": -0.19}, "change_eV": {"HSE06": -0.46, "r²SCAN": -0.46, "PBEsol": -0.43}, "parts_of_PBEsol's_change_eV": {"initial_state": -0.24, "final_state": -0.19}, "size_check_eV": -0.01}], "near_atoms_angstrom": {"Ga50": [0.19, 0.06, -1.78], "Al83": [1.7, 0.51, 0.38], "Ga76": [-1.38, 0.98, 0.7], "Ga79": [-0.65, -1.6, 0.68], "N98": [1.67, 0.46, 2.37], "N61": [-0.97, 2.93, 0.01], "N64": [0.76, -2.99, -0.02], "N34": [-0.42, -1.76, -2.51], "N31": [-1.31, 1.2, -2.55], "N69": [3.04, -0.75, -0.07], "N62": [2.16, 2.29, -0.12], "Ga110": [-0.06, -0.05, 3.19], "N94": [-0.51, -1.85, 2.63], "N91": [-1.37, 1.29, 2.66], "N75": [-3.22, 0.69, 0.0], "N74": [-2.35, -2.34, 0.0], "N38": [1.86, 0.59, -2.75]}, "PBEsol's initial-state changes of the near atoms' lines, with no hole, eV": {"Ga50 2p": -0.61, "Al83 2p": 0.02, "Ga76 2p": -0.3, "Ga79 2p": -0.34, "N98 1s": -0.03, "N61 1s": -0.24, "N64 1s": -0.24, "N34 1s": -0.43, "N31 1s": -0.41, "N69 1s": -0.34, "N62 1s": -0.35, "Ga110 2p": -0.34, "N94 1s": -0.49, "N91 1s": -0.5, "N75 1s": -0.48, "N74 1s": -0.49, "N38 1s": -0.79}}], "agreement_of_the_functionals_on_the_changes": {"margin": 0.1, "all methods": {"on_each_atom's_sign": {"agree": 12, "disagree": 0}, "on_each_pair's_order": {"agree": 62, "disagree": 0, "too_close_to_tell": 4}}, "r²SCAN against HSE06": {"on_each_atom's_sign": {"agree": 12, "disagree": 0}, "on_each_pair's_order": {"agree": 64, "disagree": 0, "too_close_to_tell": 2}, "mean_difference": -0.0458, "mean_absolute_difference_as_percent_of_the_mean_size": 5.4, "mean_absolute_difference_in_changes_between_atoms_as_percent_of_their_mean_size": 4.8}, "PBEsol against HSE06": {"on_each_atom's_sign": {"agree": 11, "disagree": 0}, "on_each_pair's_order": {"agree": 52, "disagree": 0, "too_close_to_tell": 3}, "mean_difference": -0.0355, "mean_absolute_difference_as_percent_of_the_mean_size": 10.5, "mean_absolute_difference_in_changes_between_atoms_as_percent_of_their_mean_size": 10.9}}, "median minutes for one hole on 32 CPUs, with each functional starting from the last one's orbitals": {"PBEsol": 6.2, "r²SCAN": 6.3, "HSE06": 40.5}, "run_times": ["single points of the ground state in VASP, in PBEsol, then r²SCAN, then HSE06, 5 runs (284 to 285 atoms): 2,915 to 9,645 s each on 32 vCPUs (AMD EPYC, Intel Xeon).", "single points with a core hole in VASP, in PBEsol, then r²SCAN, then HSE06, 21 runs (284 to 285 atoms): 1,960 to 20,908 s each on 32 vCPUs (AMD EPYC, Intel Xeon).", "single points with a core hole in VASP, in PBEsol, then r²SCAN, 3 runs (284 atoms): 897 to 1,338 s each on 32 vCPUs (AMD EPYC, Intel Xeon)."]}